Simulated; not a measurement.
{"formula": "CaRhBi2", "space_group": "P4/nmm", "property": "optical response and colour of a metal", "method": {"name": "r²SCAN+rVV10", "program": "dft", "known_error": "In our tests on 21 metals, its reflectance near 633 nm missed the measured one by 4 percentage points in the median, but by 19 to 28 in copper, TiN and AuAl₂, and in an earlier test by 38 in VN."}, "notes": ["The spectrum is that of independent particles, without local fields or spin–orbit coupling. The free electrons' damping isn't calculated, but taken as 0.1 eV. The transitions between bands are smeared by 0.1 eV, and their lifetimes, which would smooth peaks and dips, are left out.", "A reflectance is a flat surface's at normal incidence, and the colour is that of its mirror reflection in daylight. They and ε are means over polarisations. The film is free-standing and has that mean ε, and the sunlight is AM1.5G. The sphere is far smaller than the wavelength, and a value for a range is a mean over photon energy.", "These are the figures of the magnetic order that is given, and can change much with that order. The plasma energy and colour can be far off if the moments are false.", "The lowest plasmon is taken as the first energy at which ε₁ rises through zero with an ε₂ under 2, or under 5 if that zero is sharp. The strongest peak of energy loss can lie far higher. Over 8 eV ε₁ often grazes zero, so the plasmon can be many eV wide, and another zero could have counted. Its energy hasn't been tested against measurement.", "The remaining notes are on the crystal's structure and ground state.", "The magnetic orders were compared without spin–orbit coupling, which is strong on Rh, and can change which is lowest."], "caution": "The crystal's structure or ground state is in some doubt; see the notes after the results.", "values": {"unscreened_plasma_energy_of_free_electrons_eV": 5.74, "least_unscreened_plasma_energy_over_polarisations_eV": 1.72, "polarisation_of_plasmon_and_onset": "across c", "lowest_plasmon_eV": 13.95, "interband_onset_eV": null, "reflectance_percent": {"450 nm": 46, "550 nm": 65, "633 nm": 65, "650 nm": 64}, "permittivity_at_633_nm": {"ε1": -9.9, "ε2": 16}, "interband_ε2": {"0.5 eV": 34, "0.75 eV": 25, "1 eV": 46, "1.25 eV": 22, "1.5 eV": 15, "2 eV": 15, "3 eV": 7.3, "5 eV": 7.0}, "plasmonic_quality_−ε1/ε2_at_633_nm": 0.62, "colour_CIELAB": {"L*": 84, "a*": -3, "b*": 15, "C*": 15}, "sunlight_absorbed_by_an_opaque_piece_percent": 34, "daylight_through_a_10_nm_film_percent": 35, "width_of_hyperbolic_range_eV": 0.5, "absorption_of_a_small_sphere_in_water_um2_per_um3": {"400 to 700 nm": 24, "700 to 1350 nm": 4.7}, "mean_interband_ε2_from_800_to_2500_nm": 28}, "structure": {"origin_choice": 2, "cell": {"a": 4.532, "c": 9.864}, "sites": [["Ca", "2c", 0.25, 0.25, 0.2374], ["Rh", "2a", 0.75, 0.25, 0], ["Bi", "2b", 0.75, 0.25, 0.5], ["Bi", "2c", 0.25, 0.25, 0.8484]], "relaxed_in": "r²SCAN+rVV10", "starting_structure": "a calculated one from the Alexandria database"}, "ground_state": {"method": "r²SCAN+rVV10", "program": "dft", "energy_above_hull_meV_per_atom": 32, "magnetic_order": "ferromagnetic", "kind_of_order_is_decided_in_this_method": false}, "notes_on_the_results": {"notes": ["The free electrons' plasma energy is 5.74 eV (6.9 across c and 1.7 along c). The plasmon is given for light polarised across c, where the crystal conducts best. That polarisation's ε₁ first rises through zero at 4.37 eV, but with an ε₂ of 5.1 that is too damped to count as a plasmon. The lowest zero that is sharp, or has little loss, is the plasmon at 13.95 eV.", "Up to 8 eV, the mean ε₂ of the transitions between bands has local peaks of 46 at 1.0 eV and 7.9 at 4.6 eV. For light polarised across c, the ε₂ of the transitions between bands is already over 1 at 0.3 eV, the lowest energy that is looked at, so no onset is given. A clear window, in which it stays under 1 just above the plasmon, is looked for only where the plasmon lies under 5 eV.", "At 633 nm, by axis, ε is −14 + 16i across c and −2.2 + 16i along c. Depending on the polarisation, it reflects 70% across c and 53% along c, a contrast of 17 points.", "Between 0.5 and 5 eV, a small sphere of it in water absorbs with its most prominent peak at 3.75 eV, where its cross-section for each volume is 60 μm² per μm³ and ε is −2.5 + 4.9i for the polarisation that absorbs most. The sphere's plasmon needs ε₁ near −3.5 and a small ε₂.", "From 0.38 eV to 0.88 eV the crystal is hyperbolic: ε₁ is negative for one polarisation and positive for another, and in both larger in size than ε₂. The loss matters least at 0.68 eV, where ε is −93 + 42i across c and 39 + 20i along c. Its lower end is set by the positive ε₁, and just beyond it ε is 19 + 20i along c. Its upper end is set by the positive ε₁, and just beyond it ε is 49 + 53i along c.", "The remaining notes are on the crystal's structure and ground state.", "The magnetic order is undecided, since the lowest states are too close to rank with confidence. DFT often gives a metal weak moments that the real one lacks, so this one's may not be real."]}, "run_times": {"this_property": ["r²SCAN+rVV10 single point with independent-particle optics (8 atoms, 512 k-points, 137 bands, k·p interpolation between the k-points, spin-polarised): 1.9 min on 16 vCPUs (AMD EPYC)."]}}